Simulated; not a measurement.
{"formula": "LiLaGe2", "space_group": "Pnma", "property": "phonon-limited electrical resistivity", "method": {"name": "Harmonic phonons and their coupling to the electrons by linear response in r²SCAN, without spin–orbit coupling, and then the Boltzmann equation, whose result our own script scales to the converged plasma energy", "program": "dft", "known_error": "In our tests it gave 0.35 to 1.6 times the measured resistivities of 37 compounds, and typically 0.85 times."}, "notes": ["The mesh of phonons stands for a supercell 11 Å wide. The electrons' smearing of 0.4 eV, with which the phonons were calculated, can hide a weak charge-density wave. For the sums over the Fermi surface, the phonons and their coupling were interpolated onto a much denser mesh.", "The resistivity that is given without an axis is the inverse of the conductivity's mean over directions, the mean free path is a mean too, and the plasma energy a root mean square.", "In our tests on 20 superconductors, λ in r²SCAN was typically 1.5 times the value inferred from experiment."], "caution": "Some of these results are doubtful; see the notes after them.", "structure": {"cell": {"a": 7.907, "b": 4.012, "c": 10.915}, "sites": [["Li", "4c", 0.0064, 0.25, 0.1113], ["La", "4c", 0.3613, 0.25, 0.8662], ["Ge", "4c", 0.282, 0.25, 0.5706], ["Ge", "4c", 0.3394, 0.25, 0.1815]], "relaxed_in": "r²SCAN", "starting_structure": "a measured one from the Crystallography Open Database"}, "values": {"resistivity_300K_microohm_cm": 83, "resistivity_by_axis_300K_microohm_cm": {"a": 120, "b": 48, "c": 150}, "resistivity_rise_300K_percent_per_K": 0.36, "resistivity_77K_microohm_cm": 14, "resistivity_of_8nm_wire_along_best_of_three_axes_300K_microohm_cm": 72, "current_weighted_mean_free_path_300K_nm": 5.9, "drude_lifetime_300K_fs": 14, "electronic_thermal_conductivity_by_wiedemann_franz_300K_W_per_m_K": 8.8, "plasma_energy_eV": 2.0, "plasma_energy_by_axis_eV": {"a": 1.7, "b": 2.6, "c": 1.5}, "root_mean_square_fermi_speed_1e6_m_per_s": 0.38, "states_of_both_spins_at_fermi_level_per_eV_per_atom": 0.23, "electron_phonon_coupling_lambda": 0.29, "transport_electron_phonon_coupling": 0.29, "phonon_energy_below_which_half_of_the_transport_coupling_lies_meV": 15, "phonon_energy_below_which_half_of_the_resistivity_at_77K_lies_meV": 14}, "ground_state": {"method": "r²SCAN", "program": "dft", "energy_above_hull_meV_per_atom": 0, "magnetic_order": "none"}, "notes_on_the_results": {"notes": ["In μΩ cm, the resistivity is 1207 times the transport coupling, λ_tr, over the square of the plasma energy in eV, times 0.96 for how fully 300 K excites the phonons, and times 1.02 for the rest: the current favours the states that scatter least, and the bands change within kT of the Fermi level. The rise with temperature and the value at 77 K are by Ziman's formula, which at 77 K lay 10 to 80% above the full Boltzmann equation in our tests.", "The wire is a square one along b, the best of three directions at right angles, whose walls scatter every electron diffusely. Wires in other directions may differ: in our two tests on cubic metals, they gave up to 7% more in NiAl, and about twice as much in ReO₃.", "The mean free path isn't scaled to the converged plasma energy, and its convergence with the mesh for the Fermi surface wasn't checked. With an eighth of the points on the mesh for the Fermi surface, the resistivity comes out within 1%, and the wire's differs by under 1%. The full mesh's density of states is within 3% of the converged one. The phonons' own mesh wasn't refined. At q = (0, 0, 0.5), q = (0, 0.5, 0.5), q = (0.5, 0, 0), q = (0.5, 0, 0.5), q = (0.5, 0.5, 0) and q = (0.5, 0.5, 0.5) in the reciprocal axes of the cell that is given, where a distortion would double the primitive cell, the phonons are merely interpolated, so an instability there could be missed.", "The remaining notes are on the crystal's structure and ground state.", "Learned potentials relaxed some other structures of this formula and put them higher, and DFT didn't calculate them, so one may still be lower."]}, "run_times": {"this_property": ["r²SCAN single point (16 atoms, 36 k-points): 13 s on 4 vCPUs (Intel Xeon).", "r²SCAN single point (16 atoms, 270 k-points): 20 s on 16 vCPUs (Intel Xeon).", "r²SCAN relaxation (16 atoms, 120 k-points, 2 steps): 12 s on 16 vCPUs (Intel Xeon).", "r²SCAN DFPT electron–phonon coupling with its ground state, Boltzmann resistivity and Eliashberg equations (16 atoms, 108 k-points, 4-point q-mesh, 2,048-point fine k- and q-mesh): 2.2 h on 60 vCPUs (Intel Xeon).", "Together these used 130 vCPU-hours."]}}